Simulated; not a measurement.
{"formula": "KPO2F2", "space_group": "Pnma", "property": "lattice thermal conductivity", "of": {"temperature_K": 300}, "method": {"name": "harmonic phonons by finite displacements in r²SCAN", "program": "Our DFT code for the forces and phonopy 4.13 for the interpolation, with our own scripts for the force constants and sums", "known_error": "In our tests of r²SCAN, 11 of 136 crystals with a measured structure had an imaginary mode, and in 7 crystals whose lowest mode was at 20i to 73i cm⁻¹, VASP's lay within 9 cm⁻¹ of it."}, "notes": ["Wavevectors q are in the reciprocal axes of the conventional cell.", "The remaining notes are on the crystal's structure and ground state.", "The gap in r²SCAN is typically 20 to 30% too narrow, by our tests."], "caution": "Some of these results are doubtful; see the notes after them.", "values": {"conductivity_W_per_m_K": null}, "structure": {"cell": {"a": 7.803, "b": 6.218, "c": 7.624}, "sites": [["K", "4c", 0.145, 0.25, 0.1396], ["P", "4c", 0.1012, 0.25, 0.6902], ["O", "8d", 0.1039, 0.0419, 0.7834], ["F", "4c", 0.2492, 0.25, 0.5501], ["F", "4c", 0.4479, 0.25, 0.9442]], "relaxed_in": "r²SCAN", "starting_structure": "a measured one from the Crystallography Open Database"}, "ground_state": {"method": "r²SCAN", "program": "our DFT code", "energy_above_hull_meV_per_atom": 4, "magnetic_order": "none"}, "notes_on_the_results": {"notes": ["No conductivity was calculated, since the Boltzmann equation needs every phonon to be real.", "There are imaginary modes at 2 of the 8 wavevectors that were calculated. The lowest calculated mode is 19i cm⁻¹ at q = (0, 1/2, 0). It has 78% of its kinetic energy on F and 14% on O. F moves furthest. So the crystal would probably distort at 0 K, unless zero-point motion prevents it. Heat can make such a structure stable, which harmonic phonons can't show."]}, "run_times": {"this_property": ["Our DFT code, r²SCAN single point, 23 runs (24 atoms, 32 k-points): 18 to 25 s each on 4 vCPUs (AMD EPYC), summing to 8.3 min.", "Our DFT code, r²SCAN single point, 70 runs (48 atoms, 16 k-points): 13 to 20 s each on 16 vCPUs (AMD EPYC), summing to 19 min.", "Our DFT code, r²SCAN DFPT permittivity and Born charges with their ground state (24 atoms, 36 k-points, further k-points of its own for the field's response): 15 s on 16 vCPUs (AMD EPYC).", "phonopy, phonon spectrum and thermal properties from given force constants (24 atoms): 4 s on 4 vCPUs (AMD EPYC).", "phonopy, phonon density of states from given force constants (24 atoms): 2 s on 4 vCPUs (AMD EPYC).", "Together these used 5.6 vCPU-hours."]}}